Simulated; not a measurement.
{"formula": "PdPtF6", "space_group": "R-3", "property": "electric field gradients and quadrupole couplings", "method": {"name": "r²SCAN", "program": "dft", "known_error": "In our tests on 74 crystals, none a known magnet or with a U, 83 quadrupole couplings lay typically 10% from the measured ones, but small ones can be far off, and in four salts with nearly degenerate d orbitals Fe's Mössbauer splittings were mostly 1.6 to 3 times too large."}, "notes": ["The gradients are for atoms at rest. Vzz is the tensor's principal value of largest size.", "Spin–orbit coupling is left out, which can move the gradients at and beside Pt. In our tests it moved some heavy elements' by next to nothing, and Bi's in Bi₂Se₃ by over half.", "The gradients are those of the magnetic state, whose order, uneven filling of the orbitals or slight distortion can give a site a gradient or an asymmetry that the structure's symmetry forbids. Where it makes a site's atoms differ, the largest is given.", "The remaining notes are on the crystal's structure and ground state.", "With spin–orbit coupling a gap in r²SCAN is usually too narrow, so it needn't be nearer the real one than the gap without.", "r²SCAN can choose the wrong magnetic order, or give one to a crystal that really has none."], "caution": "Some of these results are doubtful; see the notes after them.", "values": {"sites": {"Pd": {"Vzz_1e21_V_per_m2": null}, "Pt": {"Vzz_1e21_V_per_m2": null}, "F": {"Vzz_1e21_V_per_m2": 21.9, "asymmetry": 0.35, "Vzz_axis": "towards a neighbouring Pt"}}}, "structure": {"cell": {"a": 5.035, "c": 14.303}, "sites": [["Pd", "3a", 0, 0, 0], ["Pt", "3b", 0, 0, 0.5], ["F", "18f", 0.0102, 0.3193, 0.4206]], "relaxed_in": "r²SCAN", "starting_structure": "a measured one from the Crystallography Open Database"}, "ground_state": {"method": "r²SCAN", "program": "dft", "energy_above_hull_meV_per_atom": 0, "magnetic_order": "ferromagnetic"}, "notes_on_the_results": {"notes": ["In 10²¹ V/m², Vzz comes out as −0.9 (asymmetry 0.00) at Pd and −0.98 (asymmetry 0.00) at Pt. That isn't given as a value, since it's what is left of large parts that cancel, on which our codes have disagreed.", "By Löwdin's projections, F's p orbital along the axis of Vzz holds 1.65 electrons, and the two across it 1.95 each on average. These counts move charge from anions to cations, so they compare only between sites with like neighbours, and to about 0.03 electron. They can explain a change of tens of percent in a gradient, but no smaller one.", "The remaining notes are on the crystal's structure and ground state.", "Without a U, the gap in r²SCAN of a compound with moments on an open d shell can be several times too narrow."]}, "run_times": {"this_property": ["r²SCAN single point with electric field gradients (8 atoms, 432 k-points, spin-polarised): 11 s on 4 vCPUs (AMD EPYC).", "r²SCAN single point (8 atoms, 432 k-points, spin-polarised): 13 s on 4 vCPUs (AMD EPYC).", "Together these used 96 vCPU-seconds."]}}